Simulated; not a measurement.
{"formula": "HfRh4Zn2Si", "space_group": "P4/mmm", "property": "surface energy and work function", "of": {"face": "(1 1 2)", "termination": "2 Rh, with HfZn2Si at 0.09 Å beneath it as cut"}, "method": {"name": "r²SCAN on a slab", "program": "dft", "known_error": "In our r²SCAN tests, work functions were 0.2 eV too low on average and up to 0.7 (37 faces of 16 crystals), and five elements' mean surface energies within 21% of measurement; compounds' are untested."}, "notes": ["The surface stress is rough: in our test on one face of a metal, it went from 0.8 to 1.9 N/m with the mesh and the thickness.", "The slab is bare and stoichiometric. A learned potential (PET-OMat) chose its cut and starting positions, from which r²SCAN relaxed it. A reconstruction may have been missed, and no other thickness was tried.", "The values leave out spin–orbit coupling."], "values": {"surface_energy_J_per_m2": 1.89, "work_function_eV": 4.79, "tensile_surface_stress_averaged_over_directions_N_per_m": 3.3, "outer_atoms_move_out_from_slab_middle_A": {"Rh": -0.1}}, "structure": {"cell": {"a": 4.181, "c": 6.37}, "sites": [["Hf", "1a", 0, 0, 0], ["Rh", "4i", 0, 0.5, 0.2714], ["Zn", "1b", 0, 0, 0.5], ["Zn", "1c", 0.5, 0.5, 0], ["Si", "1d", 0.5, 0.5, 0.5]], "relaxed_in": "r²SCAN", "starting_structure": "a calculated one from the Open Quantum Materials Database", "slab": {"atoms": 40, "thickness_A": 10.8, "surface_cell": {"a": 5.91, "b": 8.69, "gamma": 90.0}}}, "ground_state": {"method": "r²SCAN", "program": "dft", "energy_above_hull_meV_per_atom": 0, "magnetic_order": "none"}, "notes_on_the_results": {"notes": ["The cut breaks 15.6 Rh–Zn (2.55 to 2.71 Å), 11.7 Rh–Rh (2.91 to 2.96 Å), 7.8 Hf–Rh (2.71 Å), 7.8 Hf–Zn (2.96 to 3.19 Å) and 7.8 Rh–Si (2.55 Å) bonds per nm², besides 3.9 Zn–Si (2.96 Å) contacts, for the two new faces together."]}, "run_times": {"this_property": ["The learned potential PET-OMat, first guess at the structure, which DFT may not use (8 atoms): 7 s on 4 vCPUs (AMD EPYC).", "The learned potential PET-OMat, screening and relaxations of candidate slabs, 3 runs (at most 112 atoms): from 19 s (1 face) to 2.5 min (13 faces) on 16 vCPUs (AMD EPYC), summing to 3.2 min.", "r²SCAN relaxation in a fixed cell, 3 runs (cell with vacuum): from 29 s (24 atoms, 54 k-points, 5 steps) to 2.4 min (40 atoms, 35 k-points, 5 steps) on 16 vCPUs, summing to 3.8 min.", "r²SCAN single point, 4 runs: from 9 s (16 atoms, 1,100 k-points) to 2.3 min (24 atoms, 117 k-points, cell with vacuum) on 16 vCPUs, summing to 5.2 min.", "r²SCAN single point, 2 runs (8 atoms): 46 s (1,872 k-points) and 85 s (2,100 k-points) on 4 vCPUs (Intel Xeon).", "Together these used 3.4 vCPU-hours.", "These runs were for 3 cuts of its faces together."]}}